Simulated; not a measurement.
{"formula": "Cs2ZnBr4", "space_group": "P2_1/m", "property": "spin–orbit splittings at the band edges", "method": {"name": "r²SCAN with spin–orbit coupling", "program": "dft", "known_error": "In our tests on 11 semiconductors with no atom heavier than tellurium, r²SCAN's split-off energies were typically 5% under the measured ones (in Carrier and Wei, arXiv:cond-mat/0403409), while its gaps are usually too narrow, and its spin splittings have had only one test against measurement (Sakano et al., arXiv:1205.3005)."}, "notes": ["The bands, and so the gap, were made self-consistent with spin–orbit coupling, with no atom moved.", "The crystal has an inversion, which with time reversal keeps every level twofold, so no band's spins are split.", "The remaining notes are on the crystal's structure and ground state.", "The gap of a halide in r²SCAN+rVV10 is typically 25 to 35% too narrow, by our tests."], "structure": {"cell": {"a": 7.154, "b": 7.533, "c": 10.225, "beta": 110.48}, "sites": [["Cs", "2e", 0.1587, 0.25, 0.3967], ["Cs", "2e", 0.3028, 0.25, 0.9702], ["Zn", "2e", 0.6676, 0.25, 0.7685], ["Br", "2e", 0.8344, 0.25, 0.023], ["Br", "2e", 0.9021, 0.25, 0.6494], ["Br", "4f", 0.4561, 0.5064, 0.7081]], "relaxed_in": "r²SCAN+rVV10", "starting_structure": "a guess, made by putting other elements into another crystal's structure, and relaxing or resizing it with learned potentials"}, "values": {"r²SCAN_gap_without_the_coupling_eV": 4.4, "r²SCAN_gap_with_the_coupling_eV": 4.32, "valence_top_at": "Γ", "conduction_bottom_at": "Γ", "valence_spin_splitting_meV": 0, "valence_spin_splitting_coefficient_α_eV_Å": 0, "conduction_spin_splitting_meV": 0, "conduction_spin_splitting_coefficient_α_eV_Å": 0}, "ground_state": {"method": "r²SCAN+rVV10", "program": "dft", "energy_above_hull_meV_per_atom": 0, "magnetic_order": "none"}, "notes_on_the_results": {"notes": ["Without the coupling, neither edge is a threefold level that lies clear of the other bands, so no split-off energy is given."]}, "run_times": {"this_property": ["r²SCAN single point, 2 runs (14 atoms): 9 s (24 k-points) and 29 s (72 k-points) on 4 vCPUs (Intel Xeon).", "r²SCAN single point with band energies (14 atoms, 24 k-points, bands at 55 k-points): 17 s on 16 vCPUs (Intel Xeon).", "r²SCAN single point with band energies (14 atoms, 24 k-points, bands at 5 k-points): 11 s on 4 vCPUs (Intel Xeon).", "r²SCAN+SOC single point with band energies (14 atoms, 24 k-points, with a search for the band edges over many further k-points): 20 s on 16 vCPUs (Intel Xeon).", "Together these used 13 vCPU-minutes."]}}